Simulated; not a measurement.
{"material": "A free film of rutile (P4₂/mnm) GeO2 with (110) faces, 4 layers of cations thick, in a 2×1 cell, at its crystal's own lattice, with 1 × (O replaced by 2 F) on each face of the cell", "series": ["A free film of a compound in the phase rutile (P4₂/mnm) with (110) faces, 4 layers of cations thick, in a 2×1 cell, at its crystal's own lattice, with 1 × (O replaced by 2 F) on each face of the cell. What changes is the compound.", "A free film of rutile (P4₂/mnm) GeO2 with (110) faces, 4 layers of cations thick, in a 2×1 cell, at its crystal's own lattice, with both faces ended alike. What changes is the ending.", "A free film of rutile (P4₂/mnm) GeO2 with (110) faces, 4 layers of cations thick, in a 2×1 cell, at its crystal's own lattice, with n × (O replaced by 2 F) on each face of the cell. What changes is the number n."], "method": "Plane-wave PAW DFT in VASP 6.6.1, with static nuclei and a 600 eV cutoff, on a neutral periodic film of Ge16O30F4 with 14 Å of vacuum and a dipole correction. It was cut from the crystal's r²SCAN+rVV10 structure (indexed on a cell of 4.404, 4.404 and 2.875 Å at 90.0°, 90.0° and 90.0°), with a face of 5.749 × 6.228 Å at 90.0°. Energies are on a 3×3 k-mesh. Levels are on a 3×4 one with Γ, which can miss a band's edge, and so are HSE06's energies, as differences from r²SCAN+rVV10's. One-shot HSE06 is HSE06's energy and levels on r²SCAN+rVV10's orbitals, without self-consistency. There is no vibrational energy, substrate or electrode. The learned potential PET-MAD, with an electrostatic term of ours, relaxed 429 arrangements of a face on 1 cut of the crystal, with the inside held, and then 36 whole films. With its steps, r²SCAN+rVV10 relaxed 3 structures, and this is the lowest that keeps the phase. The others ended +0.10 and +0.18 eV from it. No larger cell was searched, and no other phase unless the film fell into it. Its cations were cut only as they can be in the face's smallest cell. Every atom was free, with no symmetry. The other functionals' values are single points on that structure and on its crystal's. By our own marks, a film keeps its phase if at most a twentieth of its middle layers' bonds break, as few are new, and as vectors they lie within 0.35 Å of the crystal's on average. A bond that moves by over 1.2 Å counts as broken.", "known_errors": ["We have no measured energy for this sort of ending.", "The crystals' ionisation energies in HSE06, one-shot or self-consistent, against 9 from photoemission on oxides and GaN: 7% off on average (our mark is 10%), and 3 are too large in size; the changes between them are 71% off (mark 50%), and 24 of 27 go the right way. This missed our marks.", "A search with twice the effort, from another seed, found a lower form, by over 0.02 J/m², in 3 of 34 films with an ending or moved ions that keep their phase. The largest gain was 0.09 J/m², or 8% of their mean surface energy.", "The records give the forms so found, but a film with no such start may have missed as much.", "In PBEsol, Quantum ESPRESSO's energies for each area differ from VASP's by 1.1% on average, in 82 of our bare films.", "On average over the 15 of our bare GeO2 films that had both, one-shot HSE06 differs from self-consistent HSE06 by 0.5% in the energy for each area, +0.01 eV (+0.1%) in the ionisation energy and -0.02 eV (-0.6%) in the gap."], "thickness_at_the_crystal's_density_nm": 1.25, "r²SCAN+rVV10_phase": "Of the 60 bonds that its middle has as cut, it has broken 0, and it has made 0 new. As vectors they lie 0.05 Å from the crystal's. The coordination there is 6.0. So it keeps its phase.", "energies": {"about": "The film's energy over that of its crystal and the gases, for the area of its two faces, so it's their mean. The cell takes up 4 HF and gives off 2 H2O, as free molecules at 0 K.", "surface_energy_J_per_m2": {"r²SCAN+rVV10": 0.657, "r²SCAN": 0.433, "PBEsol": 0.391, "LDA": 0.536, "one-shot HSE06": 0.394, "spread_as_percent_of_the_main_value": 40}, "the_compound's_usual_phase": "rutile (P4₂/mnm)", "the_film's_energy_over_that_phase's_crystal_and_the_gases_meV_per_cation": {"r²SCAN+rVV10": 183.7, "r²SCAN": 121.1, "PBEsol": 109.3, "LDA": 149.6, "one-shot HSE06": 110.0}, "coverage": "2.79 × (O replaced by 2 F) per nm²", "energy_of_the_change_from_the_bare_film_eV": {"for": "each (O replaced by 2 F)", "r²SCAN+rVV10": -1.71, "r²SCAN": -1.617, "PBEsol": -1.359, "LDA": -1.656, "one-shot HSE06": -1.415, "methods_agree_on_the_sign": "yes"}}, "r²SCAN+rVV10_stress": {"about": "The film's stress beyond its crystal's, as the mean of its two faces. It's positive where a face would shrink, and x is along the cell's first axis.", "surface_stress_N_per_m": {"xx": 2.38, "yy": 0.33, "xy": 0.0}}, "levels_eV": {"the_top's_vacuum_over_the_bottom's": {"r²SCAN+rVV10": 0.0, "r²SCAN": 0.0, "PBEsol": 0.0, "LDA": 0.0}, "about_the_edges": "Against the vacuum beside each face. The film's own edges are its last filled and first empty levels, wherever in the film they lie. The crystal's edges are those of the bulk, placed by the mean potential at the middle layers' cations, so they leave out surface states and confinement.", "the_film's_own_edges": {"r²SCAN+rVV10": {"top": {"ionisation_energy": 9.04, "electron_affinity": 6.5}, "bottom": {"ionisation_energy": 9.04, "electron_affinity": 6.49}, "gap": 2.55}, "one-shot HSE06": {"top": {"ionisation_energy": 9.94, "electron_affinity": 6.2}, "bottom": {"ionisation_energy": 9.94, "electron_affinity": 6.19}, "gap": 3.75}}, "the_crystal's_edges": {"r²SCAN+rVV10": {"top": {"ionisation_energy": 9.12, "electron_affinity": 6.66}, "bottom": {"ionisation_energy": 9.12, "electron_affinity": 6.65}, "gap": 2.46}, "one-shot HSE06": {"top": {"ionisation_energy": 10.02, "electron_affinity": 6.34}, "bottom": {"ionisation_energy": 10.01, "electron_affinity": 6.34}, "gap": 3.68}}, "change_in_the_crystal's_ionisation_energy_from_the_bare_film_as_the_faces'_mean": {"r²SCAN+rVV10": 0.58, "one-shot HSE06": 0.59, "methods_agree_on_the_sign": "yes"}}, "r²SCAN+rVV10_structure": {"about": "Coordinations are Hoppe's effective ones, with their weighted bond lengths. An anion's charge is Bader's, with its hydrogens'. A face's anions are those down to 1.2 Å under its outer layer of cations.", "space_group_within_0.05_A": "Pmmn", "its_cut_leaves_two_like_faces": true, "the_crystal": {"coordination": 6.0, "bond_A": 1.887, "bader_charge_e": 2.6, "anions": ["8 O on 3 cations at 1.89 Å, -1.30 e"]}, "layers_of_cations_from_the_top": {"coordination": [5.6, 6.0, 6.0, 5.6], "bond_A": [1.873, 1.887, 1.887, 1.873], "bader_charge_e": [2.57, 2.59, 2.59, 2.57]}, "spacings_between_them_A": [3.137, 3.118, 3.137], "their_changes_from_the_crystal's_percent": [0.7, 0.1, 0.7], "each_face's_anions_and_any_foreign_ones_inside": {"top": ["1 F on 1 cation at 1.73 Å, -0.71 e", "1 F on 2 cations at 1.93 Å, -0.72 e", "1 O on 2 cations at 1.79 Å, -1.18 e", "5 O on 3 cations at 1.90 Å, -1.27 e"], "bottom": ["1 F on 1 cation at 1.73 Å, -0.71 e", "1 F on 2 cations at 1.93 Å, -0.72 e", "1 O on 2 cations at 1.79 Å, -1.18 e", "5 O on 3 cations at 1.90 Å, -1.27 e"]}, "cell_A": [[5.749, 0.0, 0.0], [0.0, 6.228, 0.0], [0.0, 0.0, 27.2]], "fractional_positions": {"F": "0.4997 0.5013 0.7419; 0.9994 0.0012 0.7185; 0.4994 0.4991 0.2816; 0.9989 0.9989 0.2581", "O": "0.4995 0.0013 0.7155; 0.2400 0.3092 0.6747; 0.7589 0.3092 0.6747; 0.2401 0.6932 0.6747; 0.7588 0.6932 0.6746; 0.9994 0.0011 0.6300; 0.4994 0.0011 0.6257; 0.4993 0.5006 0.6031; 0.9993 0.5006 0.5994; 0.7508 0.8058 0.5575; 0.2477 0.8058 0.5575; 0.2477 0.1953 0.5574; 0.7508 0.1953 0.5574; 0.9992 0.5005 0.5122; 0.4993 0.5005 0.5122; 0.9992 0.9998 0.4878; 0.4992 0.9998 0.4878; 0.2508 0.3051 0.4426; 0.7477 0.3050 0.4426; 0.2508 0.6945 0.4425; 0.7477 0.6945 0.4425; 0.4992 0.9998 0.4006; 0.9993 0.9997 0.3969; 0.9993 0.4992 0.3743; 0.4993 0.4991 0.3700; 0.7400 0.8071 0.3254; 0.2587 0.8071 0.3254; 0.7400 0.1911 0.3253; 0.2588 0.1911 0.3253; 0.9994 0.4991 0.2845", "Ge": "0.4995 0.5012 0.6783; 0.2590 0.0013 0.6736; 0.7399 0.0013 0.6736; 0.9995 0.5013 0.6651; 0.9993 0.0006 0.5591; 0.4993 0.0005 0.5572; 0.7450 0.5006 0.5565; 0.2535 0.5006 0.5565; 0.2450 0.9997 0.4435; 0.7535 0.9997 0.4435; 0.9993 0.4997 0.4428; 0.4993 0.4997 0.4409; 0.4994 0.9990 0.3349; 0.7590 0.4990 0.3264; 0.2399 0.4990 0.3264; 0.9994 0.9991 0.3217"}}, "run_times": ["a crystal's r²SCAN+rVV10 relaxation in VASP, with steps from PET-MAD (6 atoms): 347 s on 16 vCPUs (AMD EPYC).", "a search of the faces with the learned potential PET-MAD, 5 runs (24 to 50 atoms): 70 to 158 s each on 16 vCPUs (Intel Xeon).", "a film's r²SCAN+rVV10 relaxation in VASP, with steps from PET-MAD, 6 runs (24 to 50 atoms): 463 to 2,256 s each on 16 vCPUs (AMD EPYC).", "relaxations with the learned potential PET-MAD (50 atoms): 32 s on 8 vCPUs (AMD EPYC).", "a film's single points in VASP, in r²SCAN+rVV10, r²SCAN, PBEsol and the LDA, with Bader's charges by critic2, 2 runs (24 to 50 atoms): 715 to 1,434 s each on 16 vCPUs (AMD EPYC, Intel Xeon).", "a film's one-shot HSE06 single point in VASP, after one in r²SCAN+rVV10 (50 atoms): 1,580 s on 32 vCPUs (AMD EPYC).", "a crystal's single points in VASP, in r²SCAN+rVV10, r²SCAN, PBEsol and the LDA, with Bader's charges by critic2, 2 runs (6 to 12 atoms): 170 to 456 s each on 8 vCPUs (AMD EPYC, Intel Xeon).", "a crystal's one-shot HSE06 single point in VASP, after one in r²SCAN+rVV10, 3 runs (6 to 12 atoms): 287 to 627 s each on 16 vCPUs (AMD EPYC, Intel Xeon).", "a crystal's single points in VASP, in r²SCAN+rVV10, r²SCAN, PBEsol and the LDA, with Bader's charges by critic2 (6 atoms): 267 s on 16 vCPUs (AMD EPYC).", "a film's one-shot HSE06 single point in VASP, after one in r²SCAN+rVV10 (24 atoms): 902 s on 16 vCPUs (AMD EPYC).", "a molecule's r²SCAN+rVV10 relaxation in VASP, and its single points in the other functionals, 2 runs (2 to 3 atoms): 457 to 496 s each on 16 vCPUs (AMD EPYC)."]}